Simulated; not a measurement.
{"formula": "Ag6Au2Al", "space_group": "C2/m", "property": "electric field gradients and quadrupole couplings", "method": {"name": "r²SCAN", "program": "dft", "known_error": "These runs use's own PAW data, which differ from the ground state's."}, "notes": ["The gradients are for atoms at rest. Vzz is the tensor's principal value of largest size. A coupling is the size of eQVzz/h, for the isotope's tabulated quadrupole moment Q (Stone, IAEA, INDC(NDS)-0833, 2021). A site's number counts its element's sites in the structure's order.", "Spin–orbit coupling is left out, which can move the gradients at and beside Au. In our tests it moved some heavy elements' by next to nothing, and Bi's in Bi₂Se₃ by over half."], "caution": "Some of these results are doubtful; see the notes after them.", "structure": {"cell": {"a": 7.448, "b": 14.285, "c": 2.952, "beta": 99.51}, "sites": [["Ag", "4i", 0.3294, 0, 0.1724], ["Ag", "8j", 0.1611, 0.3295, 0.3151], ["Au", "4g", 0, 0.1497, 0], ["Al", "2c", 0, 0, 0.5]], "relaxed_in": "r²SCAN", "starting_structure": "a calculated one from the Alexandria database"}, "values": {"sites": {"Ag1": {"Vzz_1e21_V_per_m2": 0.96, "asymmetry": 0.55}, "Ag2": {"Vzz_1e21_V_per_m2": -1.68, "asymmetry": 0.53}, "Au": {"Vzz_1e21_V_per_m2": -3.42, "asymmetry": 0.13, "Vzz_axis": "along c", "isotope": "197Au", "quadrupole_coupling_size_MHz": 45.2, "highest_NQR_line_MHz": 22.7}, "Al": {"Vzz_1e21_V_per_m2": 2.05, "asymmetry": 0.53, "isotope": "27Al", "quadrupole_coupling_size_MHz": 7.26, "highest_NQR_line_MHz": 2.08}}}, "ground_state": {"method": "r²SCAN", "program": "dft", "energy_above_hull_meV_per_atom": 55, "magnetic_order": "none"}, "notes_on_the_results": {"notes": ["At Au, a coarser mesh of k-points changes the gradient by 11%.", "By Löwdin's projections in the DFT code, Au's d orbitals hold 9.72 electrons, and dxy + dx²−y² − (dxz + dyz)/2 − dz² is +0.01, with z along the axis of Vzz. These counts move charge from anions to cations, so they compare only between sites with like neighbours, and to about 0.03 electron. A positive imbalance makes Vzz more positive, but uneven p orbitals, which aren't counted, often outweigh it.", "The gradient at Au is less sure than the known error says. Those of linear gold(I) were 11 to 38% too small, and those of square-planar gold(III) up to 1.9 mm/s off, most of all where the measured one is near zero.", "At Ag1, Ag2 and Al, a coarser mesh of k-points may change the gradient by up to a quarter, or by 0.04 × 10²¹ V/m² where it is small."]}, "run_times": {"this_property": ["r²SCAN single point with electric field gradients (9 atoms, 2,816 k-points): 81 s on 16 vCPUs (Intel Xeon).", "r²SCAN single point with electric field gradients on a coarser k-mesh as a check (9 atoms, 1,320 k-points): 3.5 min on 4 vCPUs (Intel Xeon).", "r²SCAN single point (9 atoms, 648 k-points): 15 s on 16 vCPUs (AMD EPYC).", "Together these used 40 vCPU-minutes."]}}